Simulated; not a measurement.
{"formula": "VMoB4", "space_group": "Immm", "property": "optical response and colour of a metal", "method": {"name": "r²SCAN", "program": "dft", "known_error": "In our tests on 21 metals, its reflectance near 633 nm missed the measured one by 4 percentage points in the median, but by 19 to 28 in copper, TiN and AuAl₂, and in an earlier test by 38 in VN."}, "notes": ["The spectrum is that of independent particles, without local fields or spin–orbit coupling. The free electrons' damping isn't calculated, but taken as 0.1 eV. The transitions between bands are smeared by 0.1 eV, and their lifetimes, which would smooth peaks and dips, are left out.", "A reflectance is a flat surface's at normal incidence, and the colour is that of its mirror reflection in daylight. They and ε are means over polarisations. The film is free-standing and has that mean ε, and the sunlight is AM1.5G. The sphere is far smaller than the wavelength, and a value for a range is a mean over photon energy.", "These are the figures of the magnetic order that is given, and can change much with that order. The plasma energy and colour can be far off if the moments are false.", "The lowest plasmon is taken as the first energy at which ε₁ rises through zero with an ε₂ under 2, or under 5 if that zero is sharp."], "caution": "The crystal's structure or ground state is in some doubt; see the notes after the results.", "structure": {"cell": {"a": 3.023, "b": 5.246, "c": 6.263}, "sites": [["V", "2a", 0, 0, 0], ["Mo", "2c", 0.5, 0.5, 0], ["B", "8l", 0, 0.3339, 0.2541]], "relaxed_in": "r²SCAN", "starting_structure": "a calculated one from the Alexandria database"}, "values": {"unscreened_plasma_energy_of_free_electrons_eV": 5.74, "least_unscreened_plasma_energy_over_polarisations_eV": 5.37, "polarisation_of_plasmon_and_onset": "along c", "lowest_plasmon_eV": null, "interband_onset_eV": null, "reflectance_percent": {"450 nm": 53, "550 nm": 67, "633 nm": 74, "650 nm": 75}, "permittivity_at_633_nm": {"ε1": -18, "ε2": 18}, "interband_ε2": {"0.5 eV": 99, "0.75 eV": 58, "1 eV": 64, "1.25 eV": 46, "1.5 eV": 37, "2 eV": 17, "3 eV": 12, "5 eV": 8.4}, "plasmonic_quality_−ε1/ε2_at_633_nm": 1.0, "colour_CIELAB": {"L*": 85, "a*": 2, "b*": 12, "C*": 12}, "sunlight_absorbed_by_an_opaque_piece_percent": 28, "daylight_through_a_10_nm_film_percent": 26, "width_of_hyperbolic_range_eV": 0.0, "absorption_of_a_small_sphere_in_water_um2_per_um3": {"400 to 700 nm": 18, "700 to 1350 nm": 2.6}, "mean_interband_ε2_from_800_to_2500_nm": 57}, "ground_state": {"method": "r²SCAN", "program": "dft", "energy_above_hull_meV_per_atom": 94, "magnetic_order": "antiferromagnetic", "kind_of_order_is_decided_in_this_method": false}, "notes_on_the_results": {"notes": ["The free electrons' plasma energy is 5.74 eV (5.5 along a, 5.7 along b and 6.0 along c). The plasmon is given for light polarised along c, where the crystal conducts best. That polarisation's ε₁ first rises through zero at 4.10 eV, but with an ε₂ of 7.1 that is too damped to count as a plasmon. That polarisation has no plasmon up to 24 eV.", "For light polarised along c, the ε₂ of the transitions between bands is already over 1 at 0.3 eV, the lowest energy that is looked at, so no onset is given.", "At 633 nm, depending on the polarisation, it reflects 71% along a, 71% along b and 79% along c, a contrast of 8 points.", "Between 0.5 and 5 eV, a small sphere of it in water absorbs with its most prominent peak at 3.72 eV, where its cross-section for each volume is 50 μm² per μm³ and ε is −3.2 + 6.6i for the polarisation that absorbs most. The sphere's plasmon needs ε₁ near −3.5 and a small ε₂.", "From 5.75 eV to 6.40 eV, ε₁ is negative for one polarisation and positive for another, and that is the widest of several such stretches. But to count as hyperbolic it has to be larger in size than ε₂ in both, and no such range is 0.05 eV wide. Within that stretch it comes nearest at 6.28 eV, where ε is 2.9 + 9.9i along a, 3.1 + 9.1i along b and −0.21 + 8.4i along c.", "The remaining notes are on the crystal's structure and ground state.", "The magnetic order is undecided, since the lowest states are too close to rank with confidence. Only some starts reach its moments, and DFT often gives such a metal moments that the real one lacks, so this one's may not be real."]}, "run_times": {"this_property": ["r²SCAN single point with independent-particle optics (12 atoms, 1,024 k-points, 512-point k-mesh for the optics, 98 bands, k·p interpolation between the k-points, spin-polarised): 97 s on 16 vCPUs (Intel Xeon)."]}}